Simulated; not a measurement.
{"formula": "BaCuCmS3", "space_group": "Cmcm", "property": "relaxed structure and formation energy", "method": {"name": "r²SCAN", "program": "dft", "known_error": "On compounds of Pa to Cm in our tests, with or without rVV10, it missed over 50 measured formation enthalpies by 0.07 to 0.08 eV per atom and 147 volumes by 2.2% on average."}, "notes": ["DFT took every step of the relaxation. No distortion of lower symmetry was looked for, except any that an order of spins or orbitals brings, so the crystal may be unstable against one.", "The values with spin–orbit coupling rest on a further run, with no atom moved and the spins started along c. All the others leave it out. With Pa to Cm we haven't tested the coupling's effect on the formation energy against measurement, and it can differ much between functionals and between programs.", "The hull is built from a list of measured and predicted phases of these elements, in the same method. Most of those were relaxed by a learned potential and then loosely by DFT, which in a few left the potential's cell as it was.", "In our tests the cohesive energies of 22 transition metals missed by 0.4 eV per atom on average, and a compound carries its elements' errors in proportion.", "In our tests the cohesive energies of Th to Cm missed by up to 1 eV per atom.", "The density takes Cm's mass number as 247.", "A label such as S1 counts that element's sites, in the structure's order.", "Nearly all the compounds of Cm from which the hull is built are copies of like elements' compounds, so a missing competing phase is likelier than usual.", "Curium has no stable isotope, so this crystal is radioactive.", "Its gap is called direct or indirect in the zone of the magnetic cell, which is twice as large as the crystal's primitive cell and folds its bands.", "The gap in r²SCAN is typically 20 to 30% too narrow, by our tests.", "r²SCAN can choose the wrong magnetic order, or give one to a crystal that really has none."], "structure": {"cell": {"a": 4.06, "b": 13.537, "c": 10.434}, "sites": [["Ba", "4c", 0, 0.2559, 0.25], ["Cu", "4c", 0, 0.532, 0.25], ["Cm", "4a", 0, 0, 0], ["S", "4c", 0, 0.9338, 0.25], ["S", "8f", 0, 0.3671, 0.5689]], "relaxed_in": "r²SCAN", "before_relaxation": {"source": "a guess, made by putting other elements into another crystal's structure, with its cell estimated from like compounds, by learned potentials and a fit to DFT's volumes", "space_group": "Cmcm", "cell": {"a": 4.069, "b": 13.659, "c": 10.437}, "sites": [["Ba", "4c", 0, 0.2556, 0.25], ["Cu", "4c", 0, 0.5316, 0.25], ["Cm", "4a", 0, 0, 0], ["S", "4c", 0, 0.9332, 0.25], ["S", "8f", 0, 0.367, 0.5686]]}}, "values": {"formation_energy_eV_per_atom": -1.915, "energy_above_hull_meV_per_atom": 0, "cohesive_energy_eV_per_atom": 5.01, "band_gap_eV": 1.5, "gap_is_direct": false, "least_direct_gap_eV": 1.68, "density_g_per_cm3": 6.3, "volume_Å3_per_atom": 23.9, "magnetic_order": "antiferromagnetic", "kind_of_order_is_decided_in_this_method": true, "net_moment_μB_per_formula_unit": 0.0, "formation_energy_with_spin_orbit_eV_per_atom": -1.906, "band_gap_with_spin_orbit_eV": 1.44, "dimensions_of_bonding": 3, "is_polar": false, "nearest_neighbours_Å": {"Cu–S": 2.33, "Cm–S": 2.76, "Ba–S": 3.15}, "neighbours": {"Ba": "8 S (2 at 3.15, 4 at 3.23 and 2 at 3.65 Å) and 3 Cu (2 at 3.65 and 1 at 3.74 Å) [1 more S at 4.36 Å]", "Cu": "4 S (2 at 2.33 and 2 at 2.43 Å) [CuS₄ tetrahedron]", "Cm": "6 S (2 at 2.76 and 4 at 2.81 Å) [CmS₆ octahedron]", "S1": "2 Cu at 2.43 Å (114° apart), 2 Cm at 2.76 Å and 2 Ba at 3.15 Å", "S2": "1 Cu at 2.33 Å, 2 Cm at 2.81 Å and 3 Ba (2 at 3.23 and 1 at 3.65 Å)"}, "shortest_distances_of_other_pairs_Å": {"Cu–Cm": 3.33}, "lowest_mixture_of_other_formulas": [{"formula": "Ba2Cu2CmS5", "space_group": "C2/m", "share_of_atoms": 0.556, "formation_energy_eV_per_atom": -1.69, "structure_is_by_analogy": true}, {"formula": "BaCm2S4", "space_group": "Pnma", "share_of_atoms": 0.389, "formation_energy_eV_per_atom": -2.363, "structure_is_by_analogy": true}, {"formula": "Cu", "share_of_atoms": 0.056}], "energy_above_that_mixture_meV_per_atom": -58}, "notes_on_the_results": {"notes": ["Through its 8 S, Ba shares faces with 2 Ba, edges with 4 Ba, 3 Cu and 6 Cm, and corners with 4 Cu and 4 Cm. Through its 4 S, Cu shares edges with 3 Ba and 4 Cm, and corners with 4 Ba and 2 Cu (Cu–S–Cu 114°). Through its 6 S, Cm shares edges with 6 Ba, 4 Cu and 2 Cm, and corners with 4 Ba and 2 Cm (Cm–S–Cm 142°).", "The formation energy is relative to bcc Ba, fcc Cu, antiferromagnetic distorted double hcp Cm and orthorhombic S₈.", "Another structure of this formula, one built by analogy with a form of BaLaCuS₃, in space group Pnma, lies 45 meV per atom above the crystal.", "The relaxed crystal is itself among the listed phases, one built by analogy with a form of BaGdCuS₃."]}, "run_times": {"relaxation_and_ground_state": ["r²SCAN single point, 8 runs (spin-polarised): from 32 s (12 atoms, 48 k-points, light settings) to 91 s (24 atoms, 24 k-points, light settings) on 4 vCPUs (Intel Xeon), summing to 8.1 min.", "r²SCAN single point, 5 runs (spin-polarised): from 13 s (24 atoms, 24 k-points, light settings) to 57 s (24 atoms, 72 k-points) on 16 vCPUs, summing to 2.4 min.", "r²SCAN relaxation (12 atoms, 48 k-points, spin-polarised, 5 steps): 42 s on 16 vCPUs (Intel Xeon).", "r²SCAN single point with band energies, 4 runs (24 atoms, spin-polarised): from 18 s (12 k-points, bands at 14 k-points) to 81 s (72 k-points, bands at 20 k-points) on 16 vCPUs, summing to 3.8 min.", "r²SCAN+SOC single point with band energies (24 atoms, 12 k-points, bands at 14 k-points): 4.2 min on 16 vCPUs (AMD EPYC).", "Together these used 3.5 vCPU-hours."]}}